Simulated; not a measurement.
{"formula": "GeTe", "space_group": "R3m", "property": "point defect", "of": {"defect": "Sn on Te's site"}, "method": {"name": "r²SCAN+rVV10 supercell at one k-point, searched from several starting structures in PBEsol, corrected for its size, and set against HSE06's band edges, with the energies of the states that are stable or nearly so from a larger supercell of 100 atoms", "program": "VASP 6.6.1, with our DFT code for the band edges and the permittivity, and pydefect 0.10.1 for the correction", "known_error": "This sort of defect wasn't checked systematically, but donors' levels deeper than 0.1 eV were 0.4 eV from measured ones on average, and anion vacancies' 0.6 eV; formation energies were 0.5 eV off for Schottky and Frenkel pairs, nearly all in halides, and a like calculation of neutral oxygen vacancies was 0.8 eV off; those tests had no larger supercell. This method failed a later check on impurities in Ge, which was that check's only host with a gap under 1 eV. It missed 7 of 21 measured levels, and we allowed at most a fifth. With each missed one put at a band edge, it was off by 24% of the gap on average, and a guess of mid-gap by 23%. That leaves out 9 more, which it hadn't settled or hadn't been run for."}, "notes": ["Charges from +2 to −2 were calculated, in a supercell of 50 atoms whose images lie 10.8 Å apart. There, at one mean-value k-point, away from Γ, VASP relaxed 31 defect structures with PBEsol, and then, with r²SCAN+rVV10, the best at each charge that the defect held. A relaxation stops, often at its first step in the second functional, once it is predicted to gain under 4 meV more in the first or 8 meV in the second, and that gain is counted. One that runs out of steps may have up to 50 meV left. The size correction (after Kumagai and Oba) uses a static permittivity of 39 to 104 by axis.", "Only the nearest neighbours are listed, so longer bonds may be left out.", "The remaining notes are on the crystal's structure and ground state.", "A real form can lie above another if it is made at high pressure or temperature. DFT can also misrank two forms, as r²SCAN puts rutile above anatase, and hcp Co above bcc.", "Without spin–orbit coupling, a narrow gap in r²SCAN+rVV10 of a compound of Sb, Te, Hg or Tl can be too wide as well as too narrow."], "caution": "Some of these results are doubtful; see the notes after them.", "values": {"host_band_gap_eV": 0.73, "stable_charges": [0, -1, -2], "transition_levels": [{"charges": "0/-1", "above_valence_band_eV": 0.0, "below_conduction_band_eV": 0.72, "kind": "shallow acceptor"}, {"charges": "-1/-2", "above_valence_band_eV": 0.0, "below_conduction_band_eV": 0.72, "kind": "shallow acceptor"}], "formation_energy_with_fermi_level_at_valence_band_top_eV": {"+2": 2.61, "0": 1.9, "-1": 1.9, "-2": 1.9}, "formation_energy_with_fermi_level_in_mid_gap_eV": 1.18, "growth_for_these_energies": {"favours_the_defect": "most", "chemical_potentials_from_elements_at_0_K_eV": {"Sn": -0.54, "Te": -0.09}, "in_equilibrium_with": ["elemental Ge", "solid SnGeTe₃ from Alexandria"]}}, "structure": {"cell": {"a": 4.172, "c": 10.81}, "sites": [["Ge", "3a", 0, 0, 0], ["Te", "3a", 0, 0, 0.4677]], "relaxed_in": "r²SCAN+rVV10", "starting_structure": "a calculated one from the Materials Project"}, "ground_state": {"method": "r²SCAN+rVV10", "program": "our DFT code", "energy_above_hull_meV_per_atom": 24, "magnetic_order": "none"}, "notes_on_the_results": {"notes": ["Aligned by the mean electrostatic potential, HSE06's valence-band top lies 0.09 eV below r²SCAN+rVV10's, and its conduction-band bottom 0.12 eV above r²SCAN+rVV10's, whose gap is 0.52 eV with the supercell's settings. These values leave out spin–orbit coupling, which narrows the ground state's gap by 0.08 eV. Unless it is said below, a deep level stays put while those edges move, so its depth changes by that edge's shift.", "With r²SCAN+rVV10, VASP also relaxed the states that are stable or nearly so in a larger supercell, of 100 atoms whose images lie 14.0 Å apart, and corrected them likewise. That changed their energies by +0.16 eV at 0, +0.08 eV at −1 and +0.10 eV at −2. The results include those changes, while the structures and any other state's energy are the first cell's. Counting from the valence-band top, the first cell alone gave (0/−1) shallow, under 0.01 eV from the valence-band top by a hydrogen-like model; (−1/−2) shallow, under 0.01 eV from the valence-band top by a hydrogen-like model. A still larger cell might move the formation energy by up to as much again, either way.", "The level (0/−1) is shallow: no deeper state of its hole was found by a search that began in PBEsol, and a hydrogen-like model with a calculated band mass of 0.18 free-electron masses binds it by under 0.01 eV. The level (−1/−2) is shallow: no deeper state of its hole was found by a search that began in PBEsol, and a hydrogen-like model with a calculated band mass of 0.18 free-electron masses binds it by under 0.01 eV.", "At a charge of −2, it has 6 Ge at 2.73 to 2.97 Å, where Te had 6 Ge at 2.81 to 3.23 Å.", "At a charge of +2 it or the atoms near it can rearrange, but the best such structure that was found misses being stable by 0.72 eV where it comes nearest: it has 6 Ge at 2.82 to 3.38 Å, where Te had 6 Ge at 2.81 to 3.23 Å.", "With the Fermi level at the valence-band top, the formation energy is 2.33 eV at a charge of +1. By these runs that charge is never stable, and in a larger cell the defect may not keep it.", "The functionals r²SCAN+rVV10 and DD-RSH-CAM agree that this defect can turn negative (an acceptor level), and that it is stable at a charge of 0, −1 and −2. A level counts here however deep it is, and needn't dope the crystal. Further charges may be stable in DD-RSH-CAM. The defect has no settled list of charges in HSE06. No level has a value in two of them. These results aren't independent: each hybrid starts from r²SCAN+rVV10's structures and spins and tries no other charge, and r²SCAN+rVV10 takes HSE06's band edges.", "The remaining notes are on the crystal's structure and ground state.", "The crystal lies 24 meV per atom above another structure of this formula, one from Alexandria in space group R-3m, whose strongest bonds, judged by their lengths, form layers."]}, "run_times": {"this_property": ["Our DFT code, r²SCAN single point, 2 runs (2 atoms): 4 s (9×9×9 k-mesh) and 7 s (196 k-points) on 4 vCPUs (Intel Xeon).", "Our DFT code, r²SCAN single point with band energies, 4 runs (2 atoms): from 4 s (432 k-points, bands at 45 k-points) to 12 s (432 k-points, bands at 249 k-points) on 4 vCPUs, summing to 24 s.", "Our DFT code, HSE06 single point with band energies (2 atoms, 7×7×7 k-mesh, bands at 8 k-points): 24 s on 16 vCPUs (AMD EPYC).", "Our DFT code, r²SCAN DFPT Γ-point phonons, permittivity and Born charges with their ground state (2 atoms, 9×9×9 k-mesh, 18×18×18 k-mesh for the density and further k-points of its own for the field's response): 2.0 min on 4 vCPUs (AMD EPYC).", "pydefect, finite-size charge corrections, 25 runs: 2 to 4 s each on 4 vCPUs (AMD EPYC), summing to 68 s.", "Its runs, timed or not, include those on the perfect crystal, and any on an element, but not those behind its hull of competing phases."]}}